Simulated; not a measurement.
{"formula": "CePd2Sn4", "space_group": "Cmcm", "property": "Mössbauer parameters", "of": {"nucleus": "119Sn"}, "method": {"name": "r²SCAN", "program": "dft", "known_error": "In our tests its isomer shifts missed 27 measured ones by 0.12 mm/s on average, and its splittings were typically a quarter off, and too large for tin(II)."}, "notes": ["The parameters are for atoms at rest. Velocities are for the γ ray of 23.87 keV. The splitting has the sign of eQVzz, for the excited level's tabulated quadrupole moment Q of −132 mb (Stone, IAEA, INDC(NDS)-0833, 2021). A site's number counts its element's sites in the structure's order.", "The hyperfine field rests on the calculated magnetic order, leaves out its orbital and dipolar parts, and isn't given as a value. At Sb in Pd₂MnSb it was 15% too large (Phys. Rev. C 13, OSTI 7362589).", "The isomer shift is against CaSnO₃ or SnO₂, from the density at the nucleus by a straight line that is fitted to the measured shifts of 27 sites. How well it ranks similar crystals hasn't been tested.", "Spin–orbit coupling is left out, which can move the gradients at and beside Ce and Sn. In our tests it moved some heavy elements' by next to nothing, and Bi's in Bi₂Se₃ by over half.", "The gradients are those of the magnetic state, whose order, uneven filling of the orbitals or slight distortion can give a site a gradient or an asymmetry that the structure's symmetry forbids.", "A range runs over a site's atoms, which the magnetic state makes differ.", "The remaining notes are on the crystal's structure and ground state.", "r²SCAN leaves the 4f electron of trivalent Ce at the Fermi level, which can make an insulator a metal. A partly filled 4f shell has several states in r²SCAN, and a calculation can end in one that is up to 0.1 eV per atom above the lowest. r²SCAN puts grey tin, the reference for Sn, about 0.1 eV per atom too far below white tin, the metal (against the real difference in Mehl et al., arXiv:2010.07168). So a metal's formation energy can be about 0.1 eV too high for each Sn atom, as our fit to measured intermetallics also finds, with a wide scatter. That changes its energy above the hull only where elemental Sn is a competing phase.", "r²SCAN can give a metal moments that are too large, or that the real one lacks, and can choose the wrong order."], "caution": "The crystal's structure or ground state is in some doubt; see the notes after the results.", "structure": {"cell": {"a": 16.461, "b": 6.342, "c": 6.168}, "sites": [["Ce", "4c", 0, 0.2305, 0.25], ["Pd", "8e", 0.171, 0, 0], ["Sn", "8g", 0.0872, 0.722, 0.25], ["Sn", "8g", 0.2013, 0.349, 0.25]], "relaxed_in": "r²SCAN", "starting_structure": "a calculated one from the Materials Project"}, "values": {"sites": {"Sn1": {"isomer_shift_mm_per_s": 1.96, "quadrupole_splitting_mm_per_s": -1.04, "Vzz_1e21_V_per_m2": 12.5, "asymmetry": {"from": 0.07, "to": 0.11}, "Vzz_axis": "towards a neighbouring Sn", "contact_hyperfine_field_T": null}, "Sn2": {"isomer_shift_mm_per_s": 2.19, "quadrupole_splitting_mm_per_s": 1.24, "Vzz_1e21_V_per_m2": -14.9, "asymmetry": {"from": 0.06, "to": 0.08}, "contact_hyperfine_field_T": null}}, "mean_isomer_shift_mm_per_s": 2.07}, "ground_state": {"method": "r²SCAN", "program": "dft", "energy_above_hull_meV_per_atom": 3, "magnetic_order": "ferromagnetic", "kind_of_order_is_decided_in_this_method": false}, "notes_on_the_results": {"notes": ["At Sn1 the calculation gives a contact hyperfine field of −4.9 to −2.6 T, counted as positive along the crystal's net spin moment.", "At Sn2 the calculation gives a contact hyperfine field of −4.0 to −2.1 T, counted as positive along the crystal's net spin moment.", "By Löwdin's projections, Sn1's valence shell holds 1.40 s and 2.78 p electrons, of which the p orbital along the axis of Vzz holds 0.80 electrons, and the two across it 0.99 each on average; Sn2's valence shell holds 1.50 s and 2.52 p electrons, of which the p orbital along the axis of Vzz holds 0.96 electrons, and the two across it 0.78 each on average. These counts move charge from anions to cations, so they compare only between sites with like neighbours, and to about 0.03 electron. In our tests an imbalance of under 0.2 electron followed the gradient poorly. In a few test crystals an s electron was worth about +3.6 mm/s of shift, and a p electron −0.4.", "The remaining notes are on the crystal's structure and ground state.", "The magnetic order is undecided, since the lowest states are too close to rank with confidence.", "A distortion to a lower symmetry strains the crystal by up to 0.2% and shifts atoms by up to 0.01 Å, which is averaged out in the structure that is given."]}, "run_times": {"this_property": ["r²SCAN single point with electric field gradients, 2 runs (28 atoms, 168 k-points, spin-polarised): 13 to 26 min each on 16 vCPUs (AMD EPYC).", "r²SCAN single point with electric field gradients (28 atoms, 96 k-points, spin-polarised): 36 min on 32 vCPUs (Intel Xeon).", "r²SCAN single point with electric field gradients, with its SCF unconverged, 2 runs (28 atoms, spin-polarised): 15 min (96 k-points) and 45 min (168 k-points) on 16 vCPUs (AMD EPYC).", "r²SCAN single point, with its SCF unconverged (28 atoms, 144 k-points, spin-polarised): 25 min on 16 vCPUs (AMD EPYC).", "r²SCAN single point (28 atoms, 144 k-points, spin-polarised): 37 min on 32 vCPUs (AMD EPYC).", "Together these used 72 vCPU-hours."]}}